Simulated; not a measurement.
{"formula": "SrPd3O4", "space_group": "Pm-3n", "property": "surface energy and work function", "of": {"face": "(1 1 0)", "terminations": ["SrO2, with Pd at 1.03 Å beneath it as cut", "Pd, with PdO2 at 1.03 Å beneath it as cut"]}, "method": {"name": "r²SCAN on a slab", "program": "dft", "known_error": "In our r²SCAN tests, work functions were 0.2 eV too low on average and up to 0.7 (37 faces of 16 crystals), and five elements' mean surface energies within 21% of measurement; compounds' are untested."}, "notes": ["The surface stress is rough: in our test on one face of a metal, it went from 0.8 to 1.9 N/m with the mesh and the thickness.", "The cut breaks 12.4 Pd–O (2.07 Å), 8.3 Sr–O (2.53 Å) and 4.1 Pd–Pd (2.92 Å) bonds per nm², for the two new faces together.", "The slab's two sides differ, so its energy and stress are their means, and any pair of numbers is in the order of the terminations.", "The slab is bare and stoichiometric. A learned potential (PET-OMat) chose its cut and starting positions, from which r²SCAN relaxed it, with its middle held. A reconstruction may have been missed, and no other thickness was tried."], "caution": "The crystal's structure or ground state is in some doubt; see the notes after the results.", "structure": {"cell": {"a": 5.844}, "sites": [["Sr", "2a", 0, 0, 0], ["Pd", "6c", 0.25, 0, 0.5], ["O", "8e", 0.25, 0.25, 0.25]], "relaxed_in": "r²SCAN", "starting_structure": "a measured one from the Crystallography Open Database", "slab": {"atoms": 48, "thickness_A": 12.4, "surface_cell": {"a": 5.84, "b": 8.27, "gamma": 90.0}}}, "values": {"mean_surface_energy_J_per_m2": 1.72, "work_function_eV": [3.56, 4.4], "mean_tensile_surface_stress_averaged_over_directions_N_per_m": 1.9, "outer_atoms_move_out_from_slab_middle_A": [{"O": -0.11, "Sr": 0.06}, {"Pd": -0.22}]}, "ground_state": {"method": "r²SCAN", "program": "dft", "energy_above_hull_meV_per_atom": 0, "magnetic_order": "none"}, "notes_on_the_results": {"notes": ["Another cut of this face gives 1.71 J/m².", "The remaining notes are on the crystal's structure and ground state.", "The ground state's bands, in r²SCAN, touch or overlap only slightly, and that functional can close a real gap."]}, "run_times": {"this_property": ["The learned potential PET-OMat, first guess at the structure, which DFT may not use (16 atoms): 8 s on 4 vCPUs (AMD EPYC).", "The learned potential PET-OMat, screening and relaxations of candidate slabs, 4 runs (at most 112 atoms): from 30 s (1 face) to 3.9 min (7 faces) on 16 vCPUs, summing to 6.9 min.", "r²SCAN relaxation in a fixed cell, 4 runs (cell with vacuum): from 42 s (48 atoms, 35 k-points, 4 steps) to 66 s (64 atoms, 25 k-points, 5 steps) on 16 vCPUs (AMD EPYC), summing to 3.7 min.", "r²SCAN single point, 6 runs: from 28 s (32 atoms, 588 k-points) to 77 s (64 atoms, 49 k-points, cell with vacuum) on 16 vCPUs (AMD EPYC), summing to 5.4 min.", "r²SCAN single point (16 atoms, 980 k-points): 98 s on 4 vCPUs (AMD EPYC).", "Together these used 4.4 vCPU-hours.", "These runs were for 4 cuts of its faces together."]}}